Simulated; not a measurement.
{"material": "amorphous Al₀.₉B₀.₁O₀.₆N₀.₆ on GaN", "family": "amorphous insulators on GaN and silicon carbide", "design": {"channel": "GaN", "host": "Al", "guest": "B", "share": 0.1, "nitrogen": 0.5}, "what": "one periodic stack of amorphous Al₀.₉B₀.₁O₀.₆N₀.₆ and GaN(0001), with two interfaces", "formula": "Al58Ga120B6H18N162O42", "method": "Quenched from the melt with the learned potential PET-MAD, and partly relaxed in r²SCAN with the channel's inner planes held. The barriers use this stack's line-up, HSE06 edges for the channel, and dielectric-dependent PBE0 edges for the vibrating glass. The channel is two mirrored halves, whose backs are capped with hydrogen and face each other across a gap.", "check_against_measurements": {"summary": "Barriers for holes were compared with 18 photoemission values from three groups, mostly of simple oxides on GaN. A change of insulator within one group's values was 0.63 eV off, against 1.03 eV for predicting no change, but among the metal oxides alone it was hardly better than predicting no change. Barriers for electrons failed the same check (1.6 eV off, no better than no change), and oxynitrides, the interface's own dipole and the other properties are unchecked.", "properties": {"barrier for holes": {"bar": "missed, with an error in a change of 0.63 eV, where 0.5 was allowed and predicting no change gives 1.03", "least_change_taken_as_resolved": "0.65 eV"}}, "failed": {"barrier for electrons": "an error in a change of 1.63 eV, against a bar of 0.50 and 1.60 for predicting no change"}}, "known_limit": "Against 12 measured cases on GaN and SiC, ten of this method's conduction edges were within about 0.8 eV, as often high as low. MgO's was about 3 eV too low, and that of an oxide of Al and Ti 1.5 eV too high. So a change in the barrier for electrons between insulators was no better than predicting none.", "caveats": ["By our own rule, a cell is partly crystallised if its cations' strongest Bragg peak is over half a perfect crystal's. Glassy ones have 0.15 to 0.4 of it, and some lie between.", "The hybrid's gaps of these glasses can miss those of real films by about 2 eV either way. Silica's is 9.9 eV against a measured 8.9 (Afanas'ev and Stesmans, 2000), and MgO's barriers on GaN are 2.3 eV for holes and 0.1 for electrons, against a measured 1.2 and 2.8 (Supardan and colleagues, 2019)."], "against_photoemission": "This very pair wasn't compared. In the check's Al₂O₃ on GaN, the insulator's conduction edge over the channel's valence edge is 0.13 eV above the median of 3 series of measurements (whose values span 0.8 eV), and the barrier for holes is within 0.1 eV of the median of 2 series of measurements (whose values span 0.8 eV). Nitrogen moves the valence edge, and this design may miss by another amount.", "quench_ps": 13.8, "partly_crystallised": false, "strongest_bragg_peak_of_the_cations": 0.27, "barriers_ev": {"electrons": 1.387, "holes": 0.442}, "r2scan_gap_at_one_k_point_ev": 1.298, "largest_force_left_ev_angstrom": 0.06, "structure_from_learned_potential": {"lattice_angstrom": [[9.567, 5.524, 0.0], [-9.567, 5.524, 0.0], [0.0, 0.0, 46.14]], "sites_fractional": [["Ga", 0.991, 0.5002, 0.6097], ["Ga", 0.1655, 0.84, 0.6114], ["Ga", 0.9995, 0.0048, 0.6044], ["Ga", 0.1564, 0.3345, 0.6048], ["Ga", 0.3236, 0.6707, 0.6072], ["Ga", 0.3339, 0.1721, 0.6062], ["Ga", 0.4925, 0.5038, 0.6034], ["Ga", 0.6667, 0.8371, 0.6095], ["Ga", 0.5009, 0.0091, 0.6112], ["Ga", 0.6658, 0.3353, 0.6065], ["Ga", 0.8278, 0.6654, 0.6105], ["Ga", 0.8221, 0.1683, 0.6073], ["N", 0.158, 0.6702, 0.5945], ["N", 0.3317, 0.0034, 0.5953], ["N", 0.1671, 0.1705, 0.5927], ["N", 0.3258, 0.5045, 0.5928], ["N", 0.498, 0.8365, 0.5965], ["N", 0.4981, 0.338, 0.5933], ["N", 0.6639, 0.6702, 0.5944], ["N", 0.8294, 0.002, 0.594], ["N", 0.658, 0.1683, 0.5924], ["N", 0.8295, 0.5041, 0.594], ["N", 0.9966, 0.8332, 0.5952], ["N", 0.9905, 0.3354, 0.593], ["Ga", 0.1646, 0.6669, 0.5523], ["Ga", 0.3333, 0.9994, 0.5526], ["Ga", 0.1672, 0.1671, 0.5507], ["Ga", 0.332, 0.501, 0.5507], ["Ga", 0.5002, 0.8343, 0.5529], ["Ga", 0.5002, 0.3333, 0.551], ["Ga", 0.6681, 0.6684, 0.5518], ["Ga", 0.8321, 0.0002, 0.5516], ["Ga", 0.6651, 0.1664, 0.5512], ["Ga", 0.8336, 0.501, 0.552], ["Ga", 0.0, 0.8319, 0.5524], ["Ga", 0.9979, 0.3339, 0.5514], ["N", 0.0, 0.5, 0.5379], ["N", 0.1667, 0.8333, 0.5379], ["N", 0.0, 0.0, 0.5379], ["N", 0.1667, 0.3333, 0.5379], ["N", 0.3333, 0.6667, 0.5379], ["N", 0.3333, 0.1667, 0.5379], ["N", 0.5, 0.5, 0.5379], ["N", 0.6667, 0.8333, 0.5379], ["N", 0.5, 0.0, 0.5379], ["N", 0.6667, 0.3333, 0.5379], ["N", 0.8333, 0.6667, 0.5379], ["N", 0.8333, 0.1667, 0.5379], ["Ga", 0.0, 0.5, 0.4955], ["Ga", 0.1667, 0.8333, 0.4955], ["Ga", 0.0, 0.0, 0.4955], ["Ga", 0.1667, 0.3333, 0.4955], ["Ga", 0.3333, 0.6667, 0.4955], ["Ga", 0.3333, 0.1667, 0.4955], ["Ga", 0.5, 0.5, 0.4955], ["Ga", 0.6667, 0.8333, 0.4955], ["Ga", 0.5, 0.0, 0.4955], ["Ga", 0.6667, 0.3333, 0.4955], ["Ga", 0.8333, 0.6667, 0.4955], ["Ga", 0.8333, 0.1667, 0.4955], ["N", 0.1667, 0.6667, 0.4816], ["N", 0.3333, 1.0, 0.4816], ["N", 0.1667, 0.1667, 0.4816], ["N", 0.3333, 0.5, 0.4816], ["N", 0.5, 0.8333, 0.4816], ["N", 0.5, 0.3333, 0.4816], ["N", 0.6667, 0.6667, 0.4816], ["N", 0.8333, 1.0, 0.4816], ["N", 0.6667, 0.1667, 0.4816], ["N", 0.8333, 0.5, 0.4816], ["N", 0.0, 0.8333, 0.4816], ["N", 1.0, 0.3333, 0.4816], ["Ga", 0.1667, 0.6667, 0.4392], ["Ga", 0.3333, 1.0, 0.4392], ["Ga", 0.1667, 0.1667, 0.4392], ["Ga", 0.3333, 0.5, 0.4392], ["Ga", 0.5, 0.8333, 0.4392], ["Ga", 0.5, 0.3333, 0.4392], ["Ga", 0.6667, 0.6667, 0.4392], ["Ga", 0.8333, 1.0, 0.4392], ["Ga", 0.6667, 0.1667, 0.4392], ["Ga", 0.8333, 0.5, 0.4392], ["Ga", 0.0, 0.8333, 0.4392], ["Ga", 1.0, 0.3333, 0.4392], ["N", 0.0, 0.5, 0.4254], ["N", 0.1667, 0.8333, 0.4254], ["N", 0.0, 0.0, 0.4254], ["N", 0.1667, 0.3333, 0.4254], ["N", 0.3333, 0.6667, 0.4254], ["N", 0.3333, 0.1667, 0.4254], ["N", 0.5, 0.5, 0.4254], ["N", 0.6667, 0.8333, 0.4254], ["N", 0.5, 0.0, 0.4254], ["N", 0.6667, 0.3333, 0.4254], ["N", 0.8333, 0.6667, 0.4254], ["N", 0.8333, 0.1667, 0.4254], ["Ga", 0.0, 0.5, 0.3829], ["Ga", 0.1667, 0.8333, 0.3829], ["Ga", 0.0, 0.0, 0.3829], ["Ga", 0.1667, 0.3333, 0.3829], ["Ga", 0.3333, 0.6667, 0.3829], ["Ga", 0.3333, 0.1667, 0.3829], ["Ga", 0.5, 0.5, 0.3829], ["Ga", 0.6667, 0.8333, 0.3829], ["Ga", 0.5, 0.0, 0.3829], ["Ga", 0.6667, 0.3333, 0.3829], ["Ga", 0.8333, 0.6667, 0.3829], ["Ga", 0.8333, 0.1667, 0.3829], ["N", 0.1667, 0.6667, 0.3691], ["N", 0.3333, 1.0, 0.3691], ["N", 0.1667, 0.1667, 0.3691], ["N", 0.3333, 0.5, 0.3691], ["N", 0.5, 0.8333, 0.3691], ["N", 0.5, 0.3333, 0.3691], ["N", 0.6667, 0.6667, 0.3691], ["N", 0.8333, 1.0, 0.3691], ["N", 0.6667, 0.1667, 0.3691], ["N", 0.8333, 0.5, 0.3691], ["N", 0.0, 0.8333, 0.3691], ["N", 1.0, 0.3333, 0.3691], ["H", 0.3333, 1.0, 0.347], ["H", 0.1667, 0.1667, 0.347], ["H", 0.3333, 0.5, 0.347], ["H", 0.5, 0.8333, 0.347], ["H", 0.6667, 0.6667, 0.347], ["H", 0.6667, 0.1667, 0.347], ["H", 0.8333, 0.5, 0.347], ["H", 0.0, 0.8333, 0.347], ["H", 1.0, 0.3333, 0.347], ["Ga", 0.0103, 0.5047, 0.0012], ["Ga", 0.1653, 0.8327, 0.0001], ["Ga", 0.0098, 0.0172, 0.0016], ["Ga", 0.1842, 0.3447, 0.9957], ["Ga", 0.3476, 0.6731, 0.9999], ["Ga", 0.3461, 0.1703, 0.9996], ["Ga", 0.5132, 0.5072, 0.9989], ["Ga", 0.684, 0.8473, 0.9995], ["Ga", 0.5021, 0.0006, 0.0021], ["Ga", 0.6748, 0.3423, 0.997], ["Ga", 0.8371, 0.6716, 0.0041], ["Ga", 0.8404, 0.1765, 0.9995], ["N", 0.1778, 0.6721, 0.0131], ["N", 0.3338, 0.9992, 0.0145], ["N", 0.1818, 0.1779, 0.0136], ["N", 0.3454, 0.5072, 0.0132], ["N", 0.5096, 0.8382, 0.0146], ["N", 0.5096, 0.3395, 0.0131], ["N", 0.6715, 0.6745, 0.0147], ["N", 0.8445, 0.0147, 0.0155], ["N", 0.6703, 0.1731, 0.0124], ["N", 0.841, 0.5038, 0.0142], ["N", 0.0049, 0.8423, 0.0146], ["N", 0.0127, 0.3388, 0.0128], ["Ga", 0.1687, 0.6676, 0.0561], ["Ga", 0.333, 0.0, 0.0565], ["Ga", 0.1691, 0.1691, 0.0557], ["Ga", 0.3343, 0.5, 0.0556], ["Ga", 0.5012, 0.8334, 0.0564], ["Ga", 0.5014, 0.3343, 0.0557], ["Ga", 0.6659, 0.6676, 0.0566], ["Ga", 0.8343, 0.0016, 0.0568], ["Ga", 0.6678, 0.1681, 0.0556], ["Ga", 0.8337, 0.4992, 0.0564], ["Ga", 0.0012, 0.8354, 0.0568], ["Ga", 0.0025, 0.3332, 0.0555], ["N", 0.0, 0.5, 0.0702], ["N", 0.1667, 0.8333, 0.0702], ["N", 0.0, 0.0, 0.0702], ["N", 0.1667, 0.3333, 0.0702], ["N", 0.3333, 0.6667, 0.0702], ["N", 0.3333, 0.1667, 0.0702], ["N", 0.5, 0.5, 0.0702], ["N", 0.6667, 0.8333, 0.0702], ["N", 0.5, 0.0, 0.0702], ["N", 0.6667, 0.3333, 0.0702], ["N", 0.8333, 0.6667, 0.0702], ["N", 0.8333, 0.1667, 0.0702], ["Ga", 0.0, 0.5, 0.1126], ["Ga", 0.1667, 0.8333, 0.1126], ["Ga", 0.0, 0.0, 0.1126], ["Ga", 0.1667, 0.3333, 0.1126], ["Ga", 0.3333, 0.6667, 0.1126], ["Ga", 0.3333, 0.1667, 0.1126], ["Ga", 0.5, 0.5, 0.1126], ["Ga", 0.6667, 0.8333, 0.1126], ["Ga", 0.5, 0.0, 0.1126], ["Ga", 0.6667, 0.3333, 0.1126], ["Ga", 0.8333, 0.6667, 0.1126], ["Ga", 0.8333, 0.1667, 0.1126], ["N", 0.1667, 0.6667, 0.1265], ["N", 0.3333, 1.0, 0.1265], ["N", 0.1667, 0.1667, 0.1265], ["N", 0.3333, 0.5, 0.1265], ["N", 0.5, 0.8333, 0.1265], ["N", 0.5, 0.3333, 0.1265], ["N", 0.6667, 0.6667, 0.1265], ["N", 0.8333, 1.0, 0.1265], ["N", 0.6667, 0.1667, 0.1265], ["N", 0.8333, 0.5, 0.1265], ["N", 0.0, 0.8333, 0.1265], ["N", 1.0, 0.3333, 0.1265], ["Ga", 0.1667, 0.6667, 0.1689], ["Ga", 0.3333, 1.0, 0.1689], ["Ga", 0.1667, 0.1667, 0.1689], ["Ga", 0.3333, 0.5, 0.1689], ["Ga", 0.5, 0.8333, 0.1689], ["Ga", 0.5, 0.3333, 0.1689], ["Ga", 0.6667, 0.6667, 0.1689], ["Ga", 0.8333, 1.0, 0.1689], ["Ga", 0.6667, 0.1667, 0.1689], ["Ga", 0.8333, 0.5, 0.1689], ["Ga", 0.0, 0.8333, 0.1689], ["Ga", 1.0, 0.3333, 0.1689], ["N", 0.0, 0.5, 0.1827], ["N", 0.1667, 0.8333, 0.1827], ["N", 0.0, 0.0, 0.1827], ["N", 0.1667, 0.3333, 0.1827], ["N", 0.3333, 0.6667, 0.1827], ["N", 0.3333, 0.1667, 0.1827], ["N", 0.5, 0.5, 0.1827], ["N", 0.6667, 0.8333, 0.1827], ["N", 0.5, 0.0, 0.1827], ["N", 0.6667, 0.3333, 0.1827], ["N", 0.8333, 0.6667, 0.1827], ["N", 0.8333, 0.1667, 0.1827], ["Ga", 0.0, 0.5, 0.2252], ["Ga", 0.1667, 0.8333, 0.2252], ["Ga", 0.0, 0.0, 0.2252], ["Ga", 0.1667, 0.3333, 0.2252], ["Ga", 0.3333, 0.6667, 0.2252], ["Ga", 0.3333, 0.1667, 0.2252], ["Ga", 0.5, 0.5, 0.2252], ["Ga", 0.6667, 0.8333, 0.2252], ["Ga", 0.5, 0.0, 0.2252], ["Ga", 0.6667, 0.3333, 0.2252], ["Ga", 0.8333, 0.6667, 0.2252], ["Ga", 0.8333, 0.1667, 0.2252], ["N", 0.1667, 0.6667, 0.239], ["N", 0.3333, 1.0, 0.239], ["N", 0.1667, 0.1667, 0.239], ["N", 0.3333, 0.5, 0.239], ["N", 0.5, 0.8333, 0.239], ["N", 0.5, 0.3333, 0.239], ["N", 0.6667, 0.6667, 0.239], ["N", 0.8333, 1.0, 0.239], ["N", 0.6667, 0.1667, 0.239], ["N", 0.8333, 0.5, 0.239], ["N", 0.0, 0.8333, 0.239], ["N", 1.0, 0.3333, 0.239], ["H", 0.3333, 1.0, 0.2611], ["H", 0.1667, 0.1667, 0.2611], ["H", 0.3333, 0.5, 0.2611], ["H", 0.5, 0.8333, 0.2611], ["H", 0.6667, 0.6667, 0.2611], ["H", 0.6667, 0.1667, 0.2611], ["H", 0.8333, 0.5, 0.2611], ["H", 0.0, 0.8333, 0.2611], ["H", 1.0, 0.3333, 0.2611], ["N", 0.1442, 0.3245, 0.6456], ["Al", 0.7985, 0.4955, 0.6696], ["Al", 0.9363, 0.5443, 0.8847], ["N", 0.6326, 0.94, 0.7767], ["Al", 0.3567, 0.8477, 0.7395], ["Al", 0.3576, 0.6419, 0.7101], ["N", 0.893, 0.0782, 0.9038], ["O", 0.8118, 0.22, 0.7493], ["Al", 0.9438, 0.6671, 0.8275], ["O", 0.4658, 0.4973, 0.6454], ["O", 0.6895, 0.5954, 0.9046], ["O", 0.2991, 0.3691, 0.8057], ["N", 0.3666, 0.6759, 0.7496], ["O", 0.1179, 0.6654, 0.9012], ["Al", 0.4303, 0.5454, 0.8228], ["Al", 0.3547, 0.8487, 0.8308], ["B", 0.2416, 0.439, 0.8664], ["O", 0.929, 0.0627, 0.7452], ["Al", 0.3646, 0.9408, 0.674], ["Al", 0.8585, 0.3633, 0.9416], ["O", 0.0219, 0.0134, 0.6457], ["O", 0.5884, 0.1662, 0.9128], ["Al", 0.8229, 0.746, 0.8854], ["O", 0.9394, 0.3755, 0.9067], ["O", 0.2591, 0.705, 0.8064], ["N", 0.803, 0.174, 0.647], ["Al", 0.5856, 0.1684, 0.8189], ["Al", 0.2645, 0.1374, 0.723], ["Al", 0.2882, 0.2339, 0.8851], ["O", 0.7957, 0.5774, 0.8061], ["Al", 0.5027, 0.3546, 0.6614], ["O", 0.8373, 0.6921, 0.964], ["N", 0.3511, 0.1449, 0.9576], ["O", 0.853, 0.2054, 0.958], ["N", 0.435, 0.2689, 0.7362], ["B", 0.3512, 0.0641, 0.854], ["Al", 0.8524, 0.0489, 0.9446], ["Al", 0.7496, 0.0322, 0.7462], ["Al", 0.9702, 0.3145, 0.6604], ["Al", 0.7228, 0.549, 0.941], ["N", 0.6059, 0.4804, 0.6897], ["O", 0.9306, 0.2552, 0.8553], ["Al", 0.5819, 0.8676, 0.695], ["O", 0.8443, 0.4589, 0.7062], ["Al", 0.5311, 0.854, 0.9494], ["Al", 0.098, 0.8651, 0.6875], ["N", 0.6894, 0.3674, 0.9551], ["Al", 0.5012, 0.0009, 0.8925], ["N", 0.9383, 0.8943, 0.6982], ["N", 0.0421, 0.1743, 0.8019], ["N", 0.2493, 0.9148, 0.8519], ["N", 0.7875, 0.2561, 0.8101], ["N", 0.5044, 0.1222, 0.858], ["Al", 0.417, 0.1556, 0.7668], ["N", 0.2467, 0.4663, 0.698], ["Al", 0.1912, 0.6043, 0.7694], ["Al", 0.5277, 0.4976, 0.8875], ["O", 0.1851, 0.1122, 0.9115], ["N", 0.4566, 0.0108, 0.7593], ["N", 0.8123, 0.6664, 0.6526], ["O", 0.3946, 0.6762, 0.9586], ["O", 0.8818, 0.5592, 0.922], ["O", 0.2659, 0.0059, 0.6981], ["Al", 0.2983, 0.49, 0.6597], ["Al", 0.8622, 0.3665, 0.8427], ["N", 0.1729, 0.0376, 0.7579], ["Al", 0.098, 0.8507, 0.7696], ["Al", 0.1565, 0.5492, 0.8267], ["Al", 0.5133, 0.7565, 0.8874], ["O", 0.0733, 0.6983, 0.6981], ["N", 0.1867, 0.838, 0.6526], ["O", 0.4521, 0.9506, 0.9627], ["N", 0.4716, 0.3214, 0.9007], ["Al", 0.6983, 0.8711, 0.8046], ["B", 0.5261, 0.976, 0.7806], ["O", 0.0114, 0.5045, 0.9607], ["O", 0.3386, 0.2107, 0.6482], ["O", 0.9372, 0.7397, 0.7458], ["N", 0.1852, 0.3284, 0.8837], ["B", 0.1418, 0.3247, 0.7015], ["O", 0.182, 0.7631, 0.7542], ["Al", 0.8188, 0.9709, 0.8681], ["Al", 0.1672, 0.1787, 0.659], ["Al", 0.6196, 0.6314, 0.6678], ["O", 0.701, 0.827, 0.6507], ["Al", 0.9755, 0.6145, 0.7297], ["O", 0.4953, 0.9818, 0.8107], ["N", 0.0051, 0.4918, 0.7511], ["Al", 0.1097, 0.9594, 0.8393], ["O", 0.9367, 0.8384, 0.9151], ["Al", 0.5593, 0.4471, 0.7279], ["O", 0.4438, 0.5857, 0.9047], ["Al", 0.9794, 0.8523, 0.9519], ["N", 0.7013, 0.8981, 0.9608], ["O", 0.2765, 0.6306, 0.6473], ["N", 0.389, 0.8262, 0.7008], ["N", 0.2953, 0.5428, 0.8474], ["N", 0.679, 0.8576, 0.7268], ["Al", 0.2504, 0.8076, 0.8833], ["O", 0.6538, 0.3616, 0.6462], ["O", 0.8995, 0.6708, 0.8652], ["B", 0.6724, 0.09, 0.6622], ["N", 0.1078, 0.4238, 0.7953], ["N", 0.9721, 0.4894, 0.652], ["Al", 0.3109, 0.9643, 0.9469], ["B", 0.1513, 0.3206, 0.8003], ["Al", 0.2, 0.1767, 0.9482], ["N", 0.0556, 0.8393, 0.8081], ["O", 0.7653, 0.9946, 0.8333], ["N", 0.2814, 0.1476, 0.8498], ["Al", 0.5174, 0.2523, 0.9366], ["N", 0.0076, 0.544, 0.8434], ["Al", 0.8719, 0.8566, 0.6608], ["N", 0.9882, 0.2691, 0.6999], ["N", 0.5262, 0.0291, 0.6516], ["N", 0.4893, 0.2395, 0.8012], ["Al", 0.0546, 0.6497, 0.9378], ["N", 0.6487, 0.6161, 0.7483], ["O", 0.8349, 0.8624, 0.7839], ["Al", 0.5529, 0.7306, 0.7583], ["O", 0.5054, 0.6807, 0.686], ["O", 0.3324, 0.9408, 0.9098], ["Al", 0.1321, 0.6538, 0.6638], ["N", 0.4147, 0.8214, 0.8668], ["N", 0.0147, 0.0332, 0.9596], ["Al", 0.0152, 0.0071, 0.8999], ["Al", 0.724, 0.6549, 0.7861], ["N", 0.2396, 0.3552, 0.9559], ["O", 0.6844, 0.0501, 0.6905], ["O", 0.5573, 0.8953, 0.9123], ["Al", 0.992, 0.2643, 0.8916], ["N", 0.166, 0.2001, 0.6993], ["N", 0.9686, 0.9463, 0.8627], ["Al", 0.9134, 0.3489, 0.7786], ["Al", 0.0159, 0.0362, 0.776], ["Al", 0.907, 0.3502, 0.7225], ["O", 0.4862, 0.4549, 0.8481], ["Al", 0.391, 0.2884, 0.8238], ["Al", 0.8053, 0.7857, 0.731], ["N", 0.1335, 0.822, 0.9574], ["O", 0.6849, 0.7932, 0.8751], ["Al", 0.9782, 0.0824, 0.7087], ["N", 0.5726, 0.6811, 0.8013], ["Al", 0.3913, 0.522, 0.9434], ["Al", 0.8928, 0.1655, 0.8218], ["O", 0.7593, 0.3868, 0.8694], ["O", 0.5452, 0.5216, 0.9574], ["Al", 0.5936, 0.2717, 0.8826]]}, "structure_after_r2scan": {"lattice_angstrom": [[9.567, 5.524, 0.0], [-9.567, 5.524, 0.0], [0.0, 0.0, 46.14]], "sites_fractional": [["Ga", 0.9891, 0.4935, 0.61], ["Ga", 0.164, 0.8334, 0.6117], ["Ga", 0.9974, 0.9985, 0.6047], ["Ga", 0.154, 0.3276, 0.6054], ["Ga", 0.3221, 0.6644, 0.6075], ["Ga", 0.3319, 0.1665, 0.6064], ["Ga", 0.4909, 0.4983, 0.6038], ["Ga", 0.6647, 0.831, 0.6097], ["Ga", 0.4986, 0.0036, 0.6113], ["Ga", 0.664, 0.33, 0.6065], ["Ga", 0.8255, 0.659, 0.6108], ["Ga", 0.8197, 0.1623, 0.6076], ["N", 0.157, 0.6647, 0.5947], ["N", 0.3295, 0.9982, 0.5954], ["N", 0.165, 0.1646, 0.5928], ["N", 0.324, 0.4984, 0.5931], ["N", 0.4962, 0.8309, 0.5965], ["N", 0.4961, 0.3328, 0.5934], ["N", 0.662, 0.6645, 0.5944], ["N", 0.8279, 0.9966, 0.5942], ["N", 0.6564, 0.1634, 0.5925], ["N", 0.8283, 0.4988, 0.5941], ["N", 0.9948, 0.8276, 0.5953], ["N", 0.9889, 0.3296, 0.5931], ["Ga", 0.1644, 0.6664, 0.5525], ["Ga", 0.3331, 0.9987, 0.5527], ["Ga", 0.167, 0.1666, 0.5508], ["Ga", 0.3317, 0.5004, 0.551], ["Ga", 0.5, 0.8336, 0.553], ["Ga", 0.5, 0.3327, 0.5511], ["Ga", 0.6679, 0.6678, 0.552], ["Ga", 0.832, 0.9997, 0.5518], ["Ga", 0.6651, 0.1659, 0.5513], ["Ga", 0.8336, 0.5006, 0.5522], ["Ga", 0.9998, 0.8311, 0.5526], ["Ga", 0.9978, 0.3335, 0.5516], ["N", 0.0, 0.5, 0.5379], ["N", 0.1667, 0.8333, 0.5379], ["N", 0.0, 0.0, 0.5379], ["N", 0.1667, 0.3333, 0.5379], ["N", 0.3333, 0.6667, 0.5379], ["N", 0.3333, 0.1667, 0.5379], ["N", 0.5, 0.5, 0.5379], ["N", 0.6667, 0.8333, 0.5379], ["N", 0.5, 0.0, 0.5379], ["N", 0.6667, 0.3333, 0.5379], ["N", 0.8333, 0.6667, 0.5379], ["N", 0.8333, 0.1667, 0.5379], ["Ga", 0.0, 0.5, 0.4955], ["Ga", 0.1667, 0.8333, 0.4955], ["Ga", 0.0, 0.0, 0.4955], ["Ga", 0.1667, 0.3333, 0.4955], ["Ga", 0.3333, 0.6667, 0.4955], ["Ga", 0.3333, 0.1667, 0.4955], ["Ga", 0.5, 0.5, 0.4955], ["Ga", 0.6667, 0.8333, 0.4955], ["Ga", 0.5, 0.0, 0.4955], ["Ga", 0.6667, 0.3333, 0.4955], ["Ga", 0.8333, 0.6667, 0.4955], ["Ga", 0.8333, 0.1667, 0.4955], ["N", 0.1667, 0.6667, 0.4816], ["N", 0.3333, 1.0, 0.4816], ["N", 0.1667, 0.1667, 0.4816], ["N", 0.3333, 0.5, 0.4816], ["N", 0.5, 0.8333, 0.4816], ["N", 0.5, 0.3333, 0.4816], ["N", 0.6667, 0.6667, 0.4816], ["N", 0.8333, 1.0, 0.4816], ["N", 0.6667, 0.1667, 0.4816], ["N", 0.8333, 0.5, 0.4816], ["N", 0.0, 0.8333, 0.4816], ["N", 1.0, 0.3333, 0.4816], ["Ga", 0.1667, 0.6667, 0.4392], ["Ga", 0.3333, 1.0, 0.4392], ["Ga", 0.1667, 0.1667, 0.4392], ["Ga", 0.3333, 0.5, 0.4392], ["Ga", 0.5, 0.8333, 0.4392], ["Ga", 0.5, 0.3333, 0.4392], ["Ga", 0.6667, 0.6667, 0.4392], ["Ga", 0.8333, 1.0, 0.4392], ["Ga", 0.6667, 0.1667, 0.4392], ["Ga", 0.8333, 0.5, 0.4392], ["Ga", 0.0, 0.8333, 0.4392], ["Ga", 1.0, 0.3333, 0.4392], ["N", 0.0, 0.5, 0.4254], ["N", 0.1667, 0.8333, 0.4254], ["N", 0.0, 0.0, 0.4254], ["N", 0.1667, 0.3333, 0.4254], ["N", 0.3333, 0.6667, 0.4254], ["N", 0.3333, 0.1667, 0.4254], ["N", 0.5, 0.5, 0.4254], ["N", 0.6667, 0.8333, 0.4254], ["N", 0.5, 0.0, 0.4254], ["N", 0.6667, 0.3333, 0.4254], ["N", 0.8333, 0.6667, 0.4254], ["N", 0.8333, 0.1667, 0.4254], ["Ga", 0.0, 0.5, 0.3829], ["Ga", 0.1667, 0.8333, 0.3829], ["Ga", 0.0, 0.0, 0.3829], ["Ga", 0.1667, 0.3333, 0.3829], ["Ga", 0.3333, 0.6667, 0.3829], ["Ga", 0.3333, 0.1667, 0.3829], ["Ga", 0.5, 0.5, 0.3829], ["Ga", 0.6667, 0.8333, 0.3829], ["Ga", 0.5, 0.0, 0.3829], ["Ga", 0.6667, 0.3333, 0.3829], ["Ga", 0.8333, 0.6667, 0.3829], ["Ga", 0.8333, 0.1667, 0.3829], ["N", 0.1667, 0.6667, 0.3691], ["N", 0.3333, 1.0, 0.3691], ["N", 0.1667, 0.1667, 0.3691], ["N", 0.3333, 0.5, 0.3691], ["N", 0.5, 0.8333, 0.3691], ["N", 0.5, 0.3333, 0.3691], ["N", 0.6667, 0.6667, 0.3691], ["N", 0.8333, 1.0, 0.3691], ["N", 0.6667, 0.1667, 0.3691], ["N", 0.8333, 0.5, 0.3691], ["N", 0.0, 0.8333, 0.3691], ["N", 1.0, 0.3333, 0.3691], ["H", 0.3333, 1.0, 0.347], ["H", 0.1667, 0.1667, 0.347], ["H", 0.3333, 0.5, 0.347], ["H", 0.5, 0.8333, 0.347], ["H", 0.6667, 0.6667, 0.347], ["H", 0.6667, 0.1667, 0.347], ["H", 0.8333, 0.5, 0.347], ["H", 0.0, 0.8333, 0.347], ["H", 1.0, 0.3333, 0.347], ["Ga", 0.008, 0.5003, 0.0014], ["Ga", 0.163, 0.8281, 0.0002], ["Ga", 0.0069, 0.0127, 0.0017], ["Ga", 0.1823, 0.3399, 0.9959], ["Ga", 0.3455, 0.6686, 0.0001], ["Ga", 0.3437, 0.1656, 0.9996], ["Ga", 0.511, 0.5036, 0.9991], ["Ga", 0.6817, 0.8437, 0.9999], ["Ga", 0.4995, 0.996, 0.0021], ["Ga", 0.6721, 0.3379, 0.9972], ["Ga", 0.8344, 0.6671, 0.0043], ["Ga", 0.8384, 0.1727, 0.9995], ["N", 0.1758, 0.668, 0.0132], ["N", 0.3319, 0.995, 0.0146], ["N", 0.1796, 0.1735, 0.0137], ["N", 0.3433, 0.5032, 0.0134], ["N", 0.5072, 0.8342, 0.0148], ["N", 0.5071, 0.3357, 0.0132], ["N", 0.6695, 0.6708, 0.0149], ["N", 0.8425, 0.0115, 0.0156], ["N", 0.6681, 0.1688, 0.0125], ["N", 0.8391, 0.5, 0.0143], ["N", 0.0027, 0.8382, 0.0146], ["N", 0.0107, 0.3349, 0.013], ["Ga", 0.1685, 0.6671, 0.0561], ["Ga", 0.3327, 0.9996, 0.0565], ["Ga", 0.1689, 0.1687, 0.0557], ["Ga", 0.3342, 0.4996, 0.0557], ["Ga", 0.5008, 0.8329, 0.0565], ["Ga", 0.501, 0.3339, 0.0557], ["Ga", 0.6656, 0.6672, 0.0566], ["Ga", 0.8342, 0.0015, 0.0569], ["Ga", 0.6673, 0.1676, 0.0556], ["Ga", 0.8334, 0.4988, 0.0565], ["Ga", 0.0009, 0.8349, 0.0568], ["Ga", 0.0022, 0.3327, 0.0555], ["N", 0.0, 0.5, 0.0702], ["N", 0.1667, 0.8333, 0.0702], ["N", 0.0, 0.0, 0.0702], ["N", 0.1667, 0.3333, 0.0702], ["N", 0.3333, 0.6667, 0.0702], ["N", 0.3333, 0.1667, 0.0702], ["N", 0.5, 0.5, 0.0702], ["N", 0.6667, 0.8333, 0.0702], ["N", 0.5, 0.0, 0.0702], ["N", 0.6667, 0.3333, 0.0702], ["N", 0.8333, 0.6667, 0.0702], ["N", 0.8333, 0.1667, 0.0702], ["Ga", 0.0, 0.5, 0.1126], ["Ga", 0.1667, 0.8333, 0.1126], ["Ga", 0.0, 0.0, 0.1126], ["Ga", 0.1667, 0.3333, 0.1126], ["Ga", 0.3333, 0.6667, 0.1126], ["Ga", 0.3333, 0.1667, 0.1126], ["Ga", 0.5, 0.5, 0.1126], ["Ga", 0.6667, 0.8333, 0.1126], ["Ga", 0.5, 0.0, 0.1126], ["Ga", 0.6667, 0.3333, 0.1126], ["Ga", 0.8333, 0.6667, 0.1126], ["Ga", 0.8333, 0.1667, 0.1126], ["N", 0.1667, 0.6667, 0.1265], ["N", 0.3333, 1.0, 0.1265], ["N", 0.1667, 0.1667, 0.1265], ["N", 0.3333, 0.5, 0.1265], ["N", 0.5, 0.8333, 0.1265], ["N", 0.5, 0.3333, 0.1265], ["N", 0.6667, 0.6667, 0.1265], ["N", 0.8333, 1.0, 0.1265], ["N", 0.6667, 0.1667, 0.1265], ["N", 0.8333, 0.5, 0.1265], ["N", 0.0, 0.8333, 0.1265], ["N", 1.0, 0.3333, 0.1265], ["Ga", 0.1667, 0.6667, 0.1689], ["Ga", 0.3333, 1.0, 0.1689], ["Ga", 0.1667, 0.1667, 0.1689], ["Ga", 0.3333, 0.5, 0.1689], ["Ga", 0.5, 0.8333, 0.1689], ["Ga", 0.5, 0.3333, 0.1689], ["Ga", 0.6667, 0.6667, 0.1689], ["Ga", 0.8333, 1.0, 0.1689], ["Ga", 0.6667, 0.1667, 0.1689], ["Ga", 0.8333, 0.5, 0.1689], ["Ga", 0.0, 0.8333, 0.1689], ["Ga", 1.0, 0.3333, 0.1689], ["N", 0.0, 0.5, 0.1827], ["N", 0.1667, 0.8333, 0.1827], ["N", 0.0, 0.0, 0.1827], ["N", 0.1667, 0.3333, 0.1827], ["N", 0.3333, 0.6667, 0.1827], ["N", 0.3333, 0.1667, 0.1827], ["N", 0.5, 0.5, 0.1827], ["N", 0.6667, 0.8333, 0.1827], ["N", 0.5, 0.0, 0.1827], ["N", 0.6667, 0.3333, 0.1827], ["N", 0.8333, 0.6667, 0.1827], ["N", 0.8333, 0.1667, 0.1827], ["Ga", 0.0, 0.5, 0.2252], ["Ga", 0.1667, 0.8333, 0.2252], ["Ga", 0.0, 0.0, 0.2252], ["Ga", 0.1667, 0.3333, 0.2252], ["Ga", 0.3333, 0.6667, 0.2252], ["Ga", 0.3333, 0.1667, 0.2252], ["Ga", 0.5, 0.5, 0.2252], ["Ga", 0.6667, 0.8333, 0.2252], ["Ga", 0.5, 0.0, 0.2252], ["Ga", 0.6667, 0.3333, 0.2252], ["Ga", 0.8333, 0.6667, 0.2252], ["Ga", 0.8333, 0.1667, 0.2252], ["N", 0.1667, 0.6667, 0.239], ["N", 0.3333, 1.0, 0.239], ["N", 0.1667, 0.1667, 0.239], ["N", 0.3333, 0.5, 0.239], ["N", 0.5, 0.8333, 0.239], ["N", 0.5, 0.3333, 0.239], ["N", 0.6667, 0.6667, 0.239], ["N", 0.8333, 1.0, 0.239], ["N", 0.6667, 0.1667, 0.239], ["N", 0.8333, 0.5, 0.239], ["N", 0.0, 0.8333, 0.239], ["N", 1.0, 0.3333, 0.239], ["H", 0.3333, 1.0, 0.2611], ["H", 0.1667, 0.1667, 0.2611], ["H", 0.3333, 0.5, 0.2611], ["H", 0.5, 0.8333, 0.2611], ["H", 0.6667, 0.6667, 0.2611], ["H", 0.6667, 0.1667, 0.2611], ["H", 0.8333, 0.5, 0.2611], ["H", 0.0, 0.8333, 0.2611], ["H", 1.0, 0.3333, 0.2611], ["N", 0.1391, 0.3126, 0.6461], ["Al", 0.7921, 0.483, 0.6705], ["Al", 0.9302, 0.5291, 0.8849], ["N", 0.6239, 0.9211, 0.7771], ["Al", 0.3492, 0.8292, 0.7398], ["Al", 0.3537, 0.6264, 0.7105], ["N", 0.8867, 0.0655, 0.904], ["O", 0.8065, 0.2017, 0.7499], ["Al", 0.9369, 0.6513, 0.8278], ["O", 0.4622, 0.4869, 0.6455], ["O", 0.6851, 0.5835, 0.9048], ["O", 0.2903, 0.3508, 0.8064], ["N", 0.3608, 0.6594, 0.75], ["O", 0.1117, 0.6529, 0.9015], ["Al", 0.4218, 0.5277, 0.8232], ["Al", 0.3467, 0.8314, 0.8309], ["B", 0.2347, 0.4249, 0.8668], ["O", 0.9284, 0.0482, 0.7462], ["Al", 0.3611, 0.9281, 0.6747], ["Al", 0.8552, 0.3572, 0.9413], ["O", 0.0182, 0.0027, 0.6459], ["O", 0.5812, 0.1533, 0.9131], ["Al", 0.8194, 0.7345, 0.8853], ["O", 0.9353, 0.3648, 0.9066], ["O", 0.2502, 0.6875, 0.8064], ["N", 0.7986, 0.1636, 0.6473], ["Al", 0.5771, 0.1523, 0.8192], ["Al", 0.2605, 0.1236, 0.7232], ["Al", 0.2821, 0.221, 0.8853], ["O", 0.789, 0.5604, 0.8064], ["Al", 0.4995, 0.3432, 0.6617], ["O", 0.8333, 0.6827, 0.9643], ["N", 0.3462, 0.1354, 0.9578], ["O", 0.8505, 0.1992, 0.9582], ["N", 0.4307, 0.2533, 0.7367], ["B", 0.3427, 0.0469, 0.8542], ["Al", 0.848, 0.041, 0.9446], ["Al", 0.7482, 0.0149, 0.7476], ["Al", 0.9655, 0.3031, 0.6611], ["Al", 0.7178, 0.5396, 0.9411], ["N", 0.6041, 0.4683, 0.6899], ["O", 0.9216, 0.2391, 0.8555], ["Al", 0.5783, 0.8542, 0.6962], ["O", 0.8405, 0.4442, 0.7065], ["Al", 0.527, 0.846, 0.9494], ["Al", 0.0937, 0.8513, 0.6878], ["N", 0.6843, 0.3581, 0.9554], ["Al", 0.4944, 0.9872, 0.8924], ["N", 0.9345, 0.8804, 0.6985], ["N", 0.0337, 0.1551, 0.803], ["N", 0.2406, 0.8978, 0.852], ["N", 0.779, 0.2393, 0.8104], ["N", 0.4957, 0.106, 0.8586], ["Al", 0.4002, 0.1332, 0.7676], ["N", 0.2423, 0.4519, 0.6982], ["Al", 0.185, 0.5846, 0.7696], ["Al", 0.5236, 0.4852, 0.8878], ["O", 0.1785, 0.1, 0.9118], ["N", 0.4439, 0.9895, 0.7604], ["N", 0.8085, 0.6556, 0.653], ["O", 0.3917, 0.6681, 0.959], ["O", 0.876, 0.5446, 0.9225], ["O", 0.2611, 0.9918, 0.6985], ["Al", 0.2945, 0.4785, 0.66], ["Al", 0.8537, 0.3507, 0.8428], ["N", 0.1726, 0.0238, 0.759], ["Al", 0.0943, 0.8349, 0.7701], ["Al", 0.1483, 0.532, 0.8268], ["Al", 0.5064, 0.743, 0.8876], ["O", 0.0697, 0.6845, 0.6981], ["N", 0.1833, 0.8265, 0.6529], ["O", 0.4463, 0.9412, 0.963], ["N", 0.4651, 0.3084, 0.9013], ["Al", 0.6889, 0.8529, 0.8054], ["B", 0.5177, 0.9577, 0.7812], ["O", 0.0071, 0.4971, 0.9611], ["O", 0.335, 0.2012, 0.6483], ["O", 0.9338, 0.7261, 0.7458], ["N", 0.178, 0.3146, 0.8842], ["B", 0.1366, 0.3105, 0.7016], ["O", 0.1711, 0.7413, 0.7536], ["Al", 0.8108, 0.9564, 0.8685], ["Al", 0.1629, 0.1667, 0.6595], ["Al", 0.6162, 0.6199, 0.6681], ["O", 0.6975, 0.8149, 0.6505], ["Al", 0.9789, 0.6034, 0.7307], ["O", 0.4895, 0.9656, 0.8114], ["N", 0.9998, 0.4731, 0.7515], ["Al", 0.1013, 0.9424, 0.8398], ["O", 0.9318, 0.8264, 0.9155], ["Al", 0.5562, 0.432, 0.7283], ["O", 0.4383, 0.5728, 0.905], ["Al", 0.9744, 0.8436, 0.9521], ["N", 0.6977, 0.8925, 0.9612], ["O", 0.2733, 0.6193, 0.6474], ["N", 0.385, 0.8115, 0.7011], ["N", 0.2876, 0.528, 0.8476], ["N", 0.6781, 0.8446, 0.7273], ["Al", 0.2446, 0.7937, 0.8834], ["O", 0.65, 0.3511, 0.6461], ["O", 0.8925, 0.6546, 0.8655], ["B", 0.6671, 0.0771, 0.6622], ["N", 0.0993, 0.4049, 0.7958], ["N", 0.9691, 0.4781, 0.6522], ["Al", 0.3058, 0.9547, 0.9466], ["B", 0.1422, 0.3012, 0.8011], ["Al", 0.1955, 0.168, 0.9482], ["N", 0.0475, 0.8251, 0.8083], ["O", 0.7565, 0.9777, 0.8338], ["N", 0.2722, 0.1302, 0.8506], ["Al", 0.5129, 0.2415, 0.9368], ["N", 0.0002, 0.5278, 0.8437], ["Al", 0.868, 0.8457, 0.6611], ["N", 0.9834, 0.2545, 0.7005], ["N", 0.5212, 0.0198, 0.6517], ["N", 0.4764, 0.2184, 0.8018], ["Al", 0.0494, 0.6405, 0.9378], ["N", 0.6438, 0.6015, 0.7487], ["O", 0.8258, 0.8456, 0.7847], ["Al", 0.5486, 0.7153, 0.7586], ["O", 0.5026, 0.6675, 0.6868], ["O", 0.3261, 0.9275, 0.9099], ["Al", 0.1289, 0.642, 0.664], ["N", 0.4074, 0.8071, 0.8672], ["N", 0.0103, 0.0249, 0.9598], ["Al", 0.0088, 0.9945, 0.9], ["Al", 0.7169, 0.6387, 0.7866], ["N", 0.2373, 0.3468, 0.9563], ["O", 0.6783, 0.0347, 0.6902], ["O", 0.5516, 0.8831, 0.9123], ["Al", 0.9851, 0.2511, 0.8915], ["N", 0.1608, 0.1858, 0.6998], ["N", 0.9589, 0.9281, 0.8634], ["Al", 0.9072, 0.3308, 0.7789], ["Al", 0.0105, 0.0166, 0.7773], ["Al", 0.8986, 0.3334, 0.723], ["O", 0.4764, 0.4375, 0.8489], ["Al", 0.381, 0.2701, 0.8243], ["Al", 0.8006, 0.7688, 0.7312], ["N", 0.1287, 0.8134, 0.9577], ["O", 0.6776, 0.7788, 0.8757], ["Al", 0.9733, 0.0675, 0.7095], ["N", 0.5652, 0.6629, 0.802], ["Al", 0.3874, 0.5132, 0.9435], ["Al", 0.8828, 0.1478, 0.8221], ["O", 0.7516, 0.3708, 0.8697], ["O", 0.5422, 0.5154, 0.9578], ["Al", 0.5854, 0.2572, 0.8827]]}, "definitions": "The barrier for holes is the channel's valence edge less the insulator's, and that for electrons is the insulator's conduction edge less the channel's. By our own rule, the glass's valence edge passes over one filled level for every 20 anions, which in oxides usually puts it 0.2 to 0.7 eV under the highest, and with nitrogen can put it further. Its conduction edge passes over up to as many empty levels that are spread over fewer than ten atoms.", "run_times": ["r²SCAN and HSE06 on the channel's crystal (4 atoms): 11 s on 16 vCPUs (Intel Xeon).", "melt, quench and vibrations of the glass with PET-MAD, 6 runs (132 atoms): 3,416 to 4,299 s each on 4 vCPUs (AMD EPYC).", "r²SCAN relaxation of the glass in the DFT code, 6 runs (132 atoms): 157 to 301 s each on 16 vCPUs (AMD EPYC, Intel Xeon).", "levels of the glass in the DFT code, once with HSE06 and twice with dielectric-dependent PBE0, 6 runs (132 atoms): 135 to 300 s each on 16 vCPUs (AMD EPYC, Intel Xeon).", "melt and quench of the insulator on the channel with PET-MAD, 10 runs (316 atoms): 812 to 3,487 s each on 16 vCPUs (AMD EPYC, Intel Xeon).", "r²SCAN relaxation of the stack in the DFT code, 10 runs (406 atoms): 387 to 1,440 s each on 16 vCPUs (AMD EPYC, Intel Xeon)."]}